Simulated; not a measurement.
{"material": "Pd2Ga", "space_group": "Pnma (62)", "method": "Plane-wave PAW DFT in our DFT code, on a perfect, fully ordered crystal, which may really be disordered, or stable only at another pressure or temperature. The main method, r²SCAN, relaxed it at 0 K within its space group, and searched its primitive cell for a lower electronic or magnetic state. Its Fermi surface is in r²SCAN, PBEsol, LAK (the meta-GGA of Lebeda, Aschebrock and Kümmel), HSE06 and r²SCAN with spin–orbit coupling, all from that structure and any moments, with no further search. Spin–orbit coupling is left out unless it's named. The interpolated bands were cut into sheets at a row of energies, for a thermal mean at 295 K, and Chambers's formula was summed over the electrons' semiclassical orbits on them, without magnetic breakdown. Except in any section on phonons, the scattering isn't calculated. Every state is assumed to have either the same mean free path λ or the same relaxation time, whose size then cancels from the weak-field Hall coefficient. In r²SCAN with spin–orbit coupling the sheets are the program's coarser ones, since the run with the usual ones failed. The Hall tensors for assumed scattering in r²SCAN with spin–orbit coupling, at 295 K, and any bands' parts of them, come instead from further runs, in which our own code summed the weak-field limit of Chambers's formula over the sheets' triangles, with no orbits. Those sheets were cut at the usual accuracy.", "definitions": "The Hall tensor R is that of E = (R B) × J, and is negative for electrons. Its mean is a third of its trace. The Hall density is 1/|eR|, from that mean, and counts the carriers only for a single round pocket. ρλ is the resistivity times an equal path, and its mean is that of the mean conductivity. The Hall mobility is the size of the mean R over the mean resistivity, so in an anisotropic metal it mixes directions. It's left out where the anisotropy is extreme, or puts it above the mobility for every choice of axes. The ballistic conductance is per area of the named plane. x lies along a, y in the plane of a and b, and z at right angles to both.", "tests": "Our tests, as shares of a Hall tensor's largest component (or of 0.5e-10 m³/C, if that is more), for assumed scattering: in the main method, finer meshes and sheets moved about 4,000 metals' tensors at 0 K by a median 0.3%, about one in 100 by over 10%, and the worst by 56%. Our own sum over the triangles stands in for the orbits where the usual sheets failed, where ρλ differs over tenfold between directions, or where the tensors at 0 and 295 K lie very far apart. In PBEsol, VASP with BoltzTraP2 repeated 131 cells of up to 8 atoms within a median 2.5% for equal paths and 5% for equal times, though a tenth were over about 20% off, and the worst 73%. The finer settings moved the mean transverse magnetoresistance at 100 T nm by a median 0.3% of itself and up to 20%, where it's over 0.001%. HSE06's k-mesh is twice as coarse as the others', and neither it nor the phonons' meshes were tested.", "lab_check": "Our Hall coefficients missed their lab check, which was fixed beforehand for equal paths. In 15 nonmagnetic compounds at room temperature, two of them silicides and none an aluminide, the main method's differed from the measured ones by a median 59%, with one sign wrong, and 5 of 14 elements' signs were wrong too. For equal times the compounds' differed by 57%, with no sign wrong. With the phonons' own scattering they differed by 39%, with no sign wrong, in the 14 that gave a value. Most of the measurements are of films or were read off figures, and three doubtful ones were left out. Other studies of three of our worst misses, which we looked for only afterwards, differ from those used by up to tenfold and lie nearer to ours, so these figures may overstate our errors up to twofold.", "series": ["The Ga–Pd system: Hall coefficients", "Crystals in Pnma with 4+4 Pd and 4 X in the primitive cell: Hall coefficients"], "doubts": ["Some of these results are doubtful; see the notes after them."], "with_the_phonons'_scattering": "Its phonons weren't calculated, so its stability is unchecked too.", "Hall_coefficient_at_295_K_for_assumed_scattering_1e-10_m3_C": {"r²SCAN": {"equal_mean_free_paths": {"field along a": 0.85, "field along b": 0.061, "field along c": 1.21, "mean": 0.707}, "equal_relaxation_times": {"field along a": 1.88, "field along b": 0.247, "field along c": 2.69, "mean": 1.6}}, "PBEsol": {"equal_mean_free_paths": {"field along a": 0.838, "field along b": 0.119, "field along c": 1.15, "mean": 0.702}, "equal_relaxation_times": {"field along a": 1.95, "field along b": 0.239, "field along c": 3.06, "mean": 1.75}}, "LAK": {"equal_mean_free_paths": {"field along a": 0.814, "field along b": -0.177, "field along c": 1.21, "mean": 0.616}, "equal_relaxation_times": {"field along a": 1.78, "field along b": 0.122, "field along c": 2.31, "mean": 1.4}}, "HSE06": {"equal_mean_free_paths": {"field along a": 0.846, "field along b": 0.261, "field along c": 0.606, "mean": 0.571}, "equal_relaxation_times": {"field along a": 1.72, "field along b": 0.415, "field along c": 2.29, "mean": 1.47}}, "r²SCAN with spin–orbit coupling": {"equal_mean_free_paths": {"field along a": 0.827, "field along b": 0.209, "field along c": 1.51, "mean": 0.85}, "equal_relaxation_times": {"field along a": 1.89, "field along b": 0.437, "field along c": 3.02, "mean": 1.78}}}, "its_mean_for_equal_paths": {"sign": "All 5 methods with a value have it positive, though they share that assumption.", "range_across_methods_1e-10_m3_C": 0.279, "as_percent_of_their_mean_size": 40.0}, "from_that_mean": {"r²SCAN": {"sign": "as of holes", "Hall_density_1e22_per_cm3": 8.82, "Hall_density_per_atom": 1.29, "Hall_mobility_for_each_nm_of_path_cm2_V_s": 0.547}, "PBEsol": {"sign": "as of holes", "Hall_density_1e22_per_cm3": 8.9, "Hall_density_per_atom": 1.3, "Hall_mobility_for_each_nm_of_path_cm2_V_s": 0.532}, "LAK": {"sign": "as of holes", "Hall_density_1e22_per_cm3": 10.1, "Hall_density_per_atom": 1.48, "Hall_mobility_for_each_nm_of_path_cm2_V_s": 0.487}, "HSE06": {"sign": "as of holes", "Hall_density_1e22_per_cm3": 10.9, "Hall_density_per_atom": 1.59, "Hall_mobility_for_each_nm_of_path_cm2_V_s": 0.437}, "r²SCAN with spin–orbit coupling": {"sign": "as of holes", "Hall_density_1e22_per_cm3": 7.34, "Hall_density_per_atom": 1.07, "Hall_mobility_for_each_nm_of_path_cm2_V_s": 0.649}}, "by_band_in_r²SCAN_for_equal_paths": {"about": "The bands near the Fermi level, upwards in energy, but for those with next to no part. Two that a screw axis sticks together on a face of the zone count as one.", "bands": [{"percent_of_the_conductivity": 61.0, "part_of_the_mean_Hall_coefficient_1e-10_m3_C": 2.35}, {"percent_of_the_conductivity": 39.0, "part_of_the_mean_Hall_coefficient_1e-10_m3_C": -1.64}]}, "magnetoresistance": {"about": "The rise of the resistivity in a field, in % and to no finer than 0.001, for equal paths. It depends only on the field times the path. A mean is over fields and currents along x, y and z. These values have no lab check.", "transverse_mean": {"r²SCAN": {"100 T nm": 1.9, "1000 T nm": 49.0}, "PBEsol": {"100 T nm": 1.9, "1000 T nm": 48.0}, "LAK": {"100 T nm": 2.0, "1000 T nm": 49.0}, "HSE06": {"100 T nm": 1.8, "1000 T nm": 47.0}, "r²SCAN with spin–orbit coupling": {"100 T nm": 2.6, "1000 T nm": 59.0}}, "longitudinal_mean": {"r²SCAN": {"100 T nm": 1.1, "1000 T nm": 21.0}, "PBEsol": {"100 T nm": 1.1, "1000 T nm": 21.0}, "LAK": {"100 T nm": 1.2, "1000 T nm": 22.0}, "HSE06": {"100 T nm": 0.96, "1000 T nm": 19.0}, "r²SCAN with spin–orbit coupling": {"100 T nm": 1.0, "1000 T nm": 19.0}}, "in_r²SCAN_at_100_T_nm": {"field along x": {"current along x": 1.8, "current along y": 1.5, "current along z": 1.3}, "field along y": {"current along x": 2.6, "current along y": 0.85, "current along z": 0.92}, "field along z": {"current along x": 3.8, "current along y": 1.5, "current along z": 0.72}}}, "Fermi_surface": {"r²SCAN": {"rho_lambda_1e-16_ohm_m2": {"along a": 20.8, "along b": 11.2, "along c": 10.6, "mean": 12.9}, "mean_speed_1e5_m_s": 6.22, "ballistic_conductance_1e15_S_m2": {"(001)": 0.639, "(100)": 0.429, "(010)": 0.609, "(110)": 0.557, "(101)": 0.513, "(011)": 0.645, "(111)": 0.596}}, "PBEsol": {"rho_lambda_1e-16_ohm_m2": {"along a": 21.8, "along b": 11.4, "along c": 10.7, "mean": 13.2}, "mean_speed_1e5_m_s": 5.69, "ballistic_conductance_1e15_S_m2": {"(001)": 0.626, "(100)": 0.411, "(010)": 0.6, "(110)": 0.545, "(101)": 0.502, "(011)": 0.635, "(111)": 0.583}}, "LAK": {"rho_lambda_1e-16_ohm_m2": {"along a": 19.7, "along b": 11.0, "along c": 10.5, "mean": 12.6}, "mean_speed_1e5_m_s": 6.53, "ballistic_conductance_1e15_S_m2": {"(001)": 0.649, "(100)": 0.448, "(010)": 0.62, "(110)": 0.572, "(101)": 0.524, "(011)": 0.658, "(111)": 0.61}}, "HSE06": {"rho_lambda_1e-16_ohm_m2": {"along a": 21.3, "along b": 11.3, "along c": 10.7, "mean": 13.1}, "mean_speed_1e5_m_s": 7.43, "ballistic_conductance_1e15_S_m2": {"(001)": 0.631, "(100)": 0.419, "(010)": 0.601, "(110)": 0.551, "(101)": 0.504, "(011)": 0.639, "(111)": 0.591}}, "r²SCAN with spin–orbit coupling": {"rho_lambda_1e-16_ohm_m2": {"along a": 21.4, "along b": 11.3, "along c": 10.7, "mean": 13.1}, "mean_speed_1e5_m_s": 6.06, "ballistic_conductance_1e15_S_m2": {"(001)": 0.627, "(100)": 0.416, "(010)": 0.602, "(110)": 0.551, "(101)": 0.503, "(011)": 0.639, "(111)": 0.59}}}, "at_0_K": {"Hall_coefficient_1e-10_m3_C": {"r²SCAN": {"equal_mean_free_paths": {"field along a": 0.888, "field along b": 0.356, "field along c": 1.57, "mean": 0.938}, "equal_relaxation_times": {"field along a": 1.91, "field along b": 0.309, "field along c": 2.73, "mean": 1.65}}}, "largest_change_of_a_component_with_finer_meshes_and_sheets_in_r²SCAN": {"equal_mean_free_paths": {"1e-10_m3_C": 0.004, "percent_of_the_largest_component": 0.2}, "equal_relaxation_times": {"1e-10_m3_C": 0.008, "percent_of_the_largest_component": 0.3}}}, "copper_calculated_likewise": {"Hall_coefficient_at_295_K_1e-10_m3_C": {"with_the_phonons'_scattering": {"r²SCAN": -0.399, "PBEsol": -0.389, "RPBE": -0.477}, "equal_mean_free_paths": {"r²SCAN": -0.357, "PBEsol": -0.358, "LAK": -0.35, "HSE06": -0.375}, "equal_relaxation_times": {"r²SCAN": -0.452, "PBEsol": -0.453, "LAK": -0.444, "HSE06": -0.472}}, "transverse_magnetoresistance_at_100_T_nm_percent": {"r²SCAN": 0.027, "PBEsol": 0.027, "LAK": 0.027, "HSE06": 0.028}}, "structure_in_r²SCAN": {"conventional_cell": {"lengths_A": [5.5414, 4.0544, 7.7978], "angles_deg": [90.0, 90.0, 90.0]}, "primitive_vectors_A": [[5.5414, 0.0, 0.0], [0.0, 4.0544, 0.0], [0.0, 0.0, 7.7978]], "fractional_sites": [["Pd", 0.0409, 0.25, 0.2066], ["Pd", 0.4591, 0.75, 0.7066], ["Pd", 0.9591, 0.75, 0.7934], ["Pd", 0.5409, 0.25, 0.2934], ["Pd", 0.1633, 0.25, 0.5662], ["Pd", 0.3367, 0.75, 0.0662], ["Pd", 0.8367, 0.75, 0.4338], ["Pd", 0.6633, 0.25, 0.9338], ["Ga", 0.2064, 0.25, 0.8916], ["Ga", 0.2936, 0.75, 0.3916], ["Ga", 0.7936, 0.75, 0.1084], ["Ga", 0.7064, 0.25, 0.6084]]}, "notes_on_the_results": {"doubts": ["In r²SCAN its bands' parts of the mean Hall coefficient for equal paths nearly cancel, so unequal scattering could change even its sign."]}, "run_times": ["r²SCAN relaxation of the crystal, with a search for lower electronic states, in our DFT code (12 atoms): 288 s on 32 vCPUs (Intel Xeon).", "r²SCAN Fermi sheets at 295 K, with their orbits in a magnetic field, in our DFT code (12 atoms): 214 s on 16 vCPUs (AMD EPYC).", "r²SCAN Fermi sheets at 0 K, with their orbits in a magnetic field, in our DFT code, 2 runs (12 atoms): 72 to 169 s each on 16 vCPUs (Intel Xeon).", "PBEsol Fermi sheets at 295 K, with their orbits in a magnetic field, in our DFT code (12 atoms): 414 s on 16 vCPUs (AMD EPYC 9755).", "LAK Fermi sheets at 295 K, with their orbits in a magnetic field, in our DFT code (12 atoms): 312 s on 16 vCPUs (Intel Xeon).", "HSE06 Fermi sheets at 295 K, with their orbits in a magnetic field, in our DFT code (12 atoms): 509 s on 16 vCPUs (Intel Xeon).", "r²SCAN with spin–orbit coupling Fermi sheets at 295 K, with their orbits in a magnetic field, in our DFT code, in which at least one calculation stopped for want of memory: 519 s on 16 vCPUs (Intel Xeon).", "r²SCAN with spin–orbit coupling Fermi sheets at 295 K, with their orbits in a magnetic field, in our DFT code (12 atoms): 179 s on 16 vCPUs (AMD EPYC).", "r²SCAN with spin–orbit coupling Fermi sheets at 295 K, for the sum over their triangles, in our DFT code, 2 runs (12 atoms): 121 to 2,824 s each on 16 vCPUs (AMD EPYC)."]}